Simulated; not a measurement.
{"formula": "Ca2NiGa", "space_group": "R3m", "property": "one free layer's structure and bands, and the energy to peel it off the crystal", "method": {"name": "r²SCAN+rVV10", "program": "dft", "known_error": "In our tests its exfoliation energies lay within the wide scatter of measurements for three crystals and 35% under the one measurement for a fourth, and of gapless layers only graphene has been compared, whose work function it put 0.3 eV too low."}, "notes": ["Those differ slightly, which adds to the error of any difference between the runs, and can by itself fail a check.", "The layer's values leave out spin–orbit coupling.", "The layer was relaxed with about 14 Å of vacuum between its images, keeping its symmetry, and wasn't tested for distortions or unstable vibrations. Its cell is converged to about 0.3% by its stress, with any steps made between relaxations in fixed cells.", "The space group and the ground state are the bulk crystal's, as are the sizes of the errors in the later notes, though their warnings about the method hold for the layer too."], "caution": "Some of these results are doubtful; see the notes after them.", "values": {"exfoliation_energy_meV_per_Å2": 47.5, "exfoliation_energy_meV_per_atom": 175, "layer_band_gap_eV": 0.0, "layer_states_at_fermi_level_per_eV_per_atom": 1.01, "layer_work_function_eV": 2.9, "layer_magnetic_order": "none", "layer_thickness_between_outermost_nuclei_Å": 3.58, "layer_strain_when_freed_percent": 1.4, "layer_spacing_in_the_crystal_Å": 7.29, "shortest_contact_between_layers_Å": 4.22}, "structure": {"free_layer": {"layer_group_in_its_standard_setting": "p-6m2", "cell": {"a": 4.181, "b": 4.181, "gamma": 120.0}, "columns": ["element", "x", "y", "height_Å"], "atoms": [["Ca", 0.0, 0.0, -1.792], ["Ca", 0.0, 0.0, 1.792], ["Ni", 0.3333, 0.6667, 0.0], ["Ga", 0.6667, 0.3333, 0.0]], "relaxed_in": "r²SCAN+rVV10"}, "bulk_crystal": {"cell": {"a": 4.124, "c": 21.864}, "sites": [["Ca", "3a", 0, 0, 0], ["Ca", "3a", 0, 0, 0.1738], ["Ni", "3a", 0, 0, 0.42], ["Ga", "3a", 0, 0, 0.7536]], "relaxed_in": "r²SCAN+rVV10", "starting_structure": "a calculated one from the Alexandria database"}}, "ground_state": {"method": "r²SCAN+rVV10", "program": "dft", "energy_above_hull_meV_per_atom": 48, "magnetic_order": "none"}, "notes_on_the_results": {"notes": ["The shortest contact between the crystal's layers is Ca–Ca, which may be partly a chemical bond, unlike those in the van der Waals crystals of our tests."]}, "run_times": {"this_property": ["r²SCAN+rVV10 single point (4 atoms, 1,764 k-points): 54 s on 4 vCPUs (AMD EPYC).", "r²SCAN+rVV10 single point (4 atoms, 1,764 k-points): 36 s on 16 vCPUs (AMD EPYC).", "r²SCAN+rVV10 single point, 4 runs (4 atoms, cell with vacuum): from 23 s (196 k-points) to 2.1 min (169 k-points, spin-polarised) on 4 vCPUs (AMD EPYC), summing to 5.7 min.", "r²SCAN+rVV10 relaxation in a fixed cell, 3 runs (4 atoms, 196 k-points, spin-polarised, cell with vacuum): from 60 s (3 steps) to 82 s (4 steps) on 16 vCPUs (AMD EPYC), summing to 3.4 min.", "r²SCAN+rVV10 single point with band energies (4 atoms, 169 k-points, bands at 96 k-points, cell with vacuum): 41 s on 4 vCPUs (AMD EPYC).", "Together these used 93 vCPU-minutes."]}}